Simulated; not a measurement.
{"formula": "YSi3N5", "space_group": "P2_12_12_1", "property": "relaxed structure and formation energy", "method": {"name": "r²SCAN", "program": "dft", "known_error": "On compounds other than oxides and halides in our tests, it missed measured formation enthalpies by 0.06 eV per atom and volumes by 1.6% on average. Its competing phases and elements may have used one too. Put on one zero, their energies agreed within 0.13 meV per atom in nine of ten, but about one magnetic run in fifty ended in another state."}, "notes": ["A learned potential took the relaxation's first steps, and DFT finished it. No distortion of lower symmetry was looked for, except any that an order of spins or orbitals brings, so the crystal may be unstable against one.", "The hull is built from a list of measured and predicted phases of these elements, in the same method. Most of those were relaxed by a learned potential and then loosely by DFT, which in a few left the potential's cell as it was.", "In our tests the cohesive energies of 22 transition metals missed by 0.4 eV per atom on average, and a compound carries its elements' errors in proportion.", "A label such as Si1 counts that element's sites, in the structure's order.", "The formation energy is relative to hcp Y (ferromagnetic in r²SCAN, unlike the real metal; the moments lower that metal by about 40 meV per Y atom), diamond Si and N₂ molecules.", "Our list of phases has no other structure of this formula, so none was compared.", "The gap in r²SCAN is typically 20 to 30% too narrow, by our tests."], "values": {"formation_energy_eV_per_atom": -1.438, "energy_above_hull_meV_per_atom": 31, "cohesive_energy_eV_per_atom": 6.11, "band_gap_eV": 4.32, "gap_is_direct": true, "least_direct_gap_eV": 4.32, "density_g_per_cm3": 3.97, "volume_Å3_per_atom": 11.31, "magnetic_order": "none", "dimensions_of_bonding": 3, "is_polar": false, "nearest_neighbours_Å": {"Si–N": 1.67, "Y–N": 2.3}, "neighbours": {"Y": "9 N at 2.30 to 3.32 Å and 5 Si at 3.11 to 3.35 Å [2 more N at 3.72 to 3.78 Å]", "Si1 and Si3": "4 N at 1.67 to 1.78 Å [SiN₄ tetrahedron, angles 96 to 123°]", "Si2": "4 N at 1.68 to 1.80 Å, 4 Si at 2.87 to 3.02 Å and 1 Y at 3.11 Å [SiN₄ tetrahedron, angles 105 to 115°]", "N1": "2 Si at 1.67 and 1.68 Å (153° apart) and 2 Y at 2.38 and 3.05 Å", "N2": "2 Si at 1.69 and 1.71 Å (115° apart) and 2 Y at 2.30 and 2.69 Å", "N3": "2 Si at 1.69 and 1.71 Å (124° apart) and 2 Y at 2.51 and 2.74 Å", "N4": "3 Si (1 at 1.76, 1 at 1.78 and 1 at 1.80 Å) and 2 Y at 2.84 and 3.32 Å", "N5": "3 Si (1 at 1.74, 1 at 1.75 and 1 at 1.77 Å) and 1 Y at 2.71 Å"}, "lowest_mixture_of_other_formulas": [{"formula": "Y3Si6N11", "space_group": "P4bm", "share_of_atoms": 0.741, "formation_energy_eV_per_atom": -1.534, "structure_is_from": "the Materials Project"}, {"formula": "Si3N4", "space_group": "P6_3/m", "share_of_atoms": 0.259, "formation_energy_eV_per_atom": -1.283, "structure_is_from": "the Materials Project"}], "energy_above_that_mixture_meV_per_atom": 31}, "structure": {"cell": {"a": 4.715, "b": 7.74, "c": 11.158}, "sites": [["Y", "4a", 0.0034, 0.0536, 0.3201], ["Si", "4a", 0.0039, 0.7914, 0.5824], ["Si", "4a", 0.0318, 0.6626, 0.8354], ["Si", "4a", 0.0412, 0.9634, 0.0399], ["N", "4a", 0.0782, 0.8431, 0.9163], ["N", "4a", 0.1812, 0.8819, 0.1693], ["N", "4a", 0.183, 0.7045, 0.6994], ["N", "4a", 0.2048, 0.4782, 0.9002], ["N", "4a", 0.2275, 0.1452, 0.9839]], "relaxed_in": "r²SCAN", "before_relaxation": {"source": "a guess, made by putting other elements into another crystal's structure, and relaxing or resizing it with learned potentials", "space_group": "P2_12_12_1", "cell": {"a": 4.719, "b": 7.729, "c": 11.163}, "sites": [["Y", "4a", 0.0059, 0.0542, 0.3208], ["Si", "4a", 0.0063, 0.7912, 0.5824], ["Si", "4a", 0.0295, 0.6624, 0.8354], ["Si", "4a", 0.0381, 0.9634, 0.0401], ["N", "4a", 0.0745, 0.8439, 0.9159], ["N", "4a", 0.1785, 0.8823, 0.1699], ["N", "4a", 0.1818, 0.703, 0.6997], ["N", "4a", 0.2011, 0.4788, 0.9017], ["N", "4a", 0.2235, 0.1458, 0.9851]]}}, "notes_on_the_results": {"notes": ["Through its 9 N, Y shares edges with 2 Y and 7 Si, and corners with 4 Y and 7 Si. Through its 4 N, Si1 shares an edge with 1 Y, and corners with 4 Y and 7 Si (Si–N–Si 111 to 132°). Through its 4 N, Si2 shares edges with 3 Y, and corners with 2 Y and 5 Si (Si–N–Si 111 to 153°). Through its 4 N, Si3 shares edges with 3 Y, and corners with 1 Y and 6 Si (Si–N–Si 111 to 153°).", "The relaxed crystal is itself among the listed phases, one built by analogy with a form of NdSi₃N₅.", "No moments survive from a start with parallel spins.", "The band gap is direct, at a point near k = (0.29, 0, 0). The valence bands are as high at a point near k = (0.19, 0, 0), to within 0.01 eV. Here k is in the reciprocal axes of the conventional cell."]}, "run_times": {"relaxation_and_ground_state": ["The learned potential PET-MAD, first guess at the structure, which DFT may not use (36 atoms): 18 s on 4 vCPUs (AMD EPYC).", "r²SCAN single point, 2 runs (36 atoms): 13 s (30 k-points, spin-polarised) and 19 s (96 k-points) on 16 vCPUs (AMD EPYC).", "r²SCAN relaxation (36 atoms, 30 k-points, 6 steps): 15 s on 16 vCPUs (AMD EPYC).", "r²SCAN single point with band energies, 2 runs (36 atoms, 30 k-points): 20 s (bands at 28 k-points) and 27 s (bands at 63 k-points) on 16 vCPUs (AMD EPYC).", "r²SCAN single point with band energies (36 atoms, 30 k-points, bands at 6 k-points): 29 s on 4 vCPUs (AMD EPYC).", "Together these used 28 vCPU-minutes."]}}